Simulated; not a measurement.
{"formula": "CdFe3(CO3)4", "space_group": "P1", "property": "band gap", "method": {"name": "HSE06, without phonons or spin–orbit coupling", "program": "dft", "known_error": "In our tests on 44 magnetic insulators of 3d metals, HSE06 missed the measured gap, mostly an edge of absorption, by 0.7 eV on average, and was usually too wide."}, "notes": ["The least direct gap is taken within one spin.", "Excitations within a partly filled d shell can absorb light far below this gap.", "Coordinates of k are in the reciprocal axes of the conventional cell.", "The remaining notes are on the crystal's structure and ground state.", "r²SCAN+U can choose the wrong magnetic order, or give one to a crystal that really has none.", "With a U, an order of the d orbitals can distort a crystal far more than it really does."], "caution": "The crystal's structure or ground state is in some doubt; see the notes after the results.", "values": {"band_gap_eV": 3.26, "gap_type": "indirect", "valence_top_at": "zone-boundary point k = (0, 0.5, −0.5)", "conduction_bottom_at": "Γ", "least_direct_gap_eV": 3.32, "least_direct_gap_at": "Γ", "sizes_of_the_largest_moments_within_atomic_spheres_μB": {"Fe": 3.48}}, "structure": {"cell": {"a": 6.066, "b": 6.16, "c": 6.176, "alpha": 103.11, "beta": 102.95, "gamma": 102.38}, "sites": [["Cd", "1a", 0, 0, 0], ["Fe", "1a", 0.4635, 0.0012, 0.5375], ["Fe", "1a", 0.5348, 0.4597, 0.9958], ["Fe", "1a", 0.999, 0.5327, 0.4662], ["C", "1a", 0.0364, 0.4976, 0.9621], ["C", "1a", 0.4997, 0.499, 0.5004], ["C", "1a", 0.5006, 0.9611, 0.0371], ["C", "1a", 0.9628, 0.0372, 0.5006], ["O", "1a", 0.0277, 0.6249, 0.8241], ["O", "1a", 0.098, 0.904, 0.5018], ["O", "1a", 0.1817, 0.3724, 0.9741], ["O", "1a", 0.3596, 0.6287, 0.4968], ["O", "1a", 0.3727, 0.9723, 0.1774], ["O", "1a", 0.4994, 0.0938, 0.9045], ["O", "1a", 0.4993, 0.3643, 0.6311], ["O", "1a", 0.6293, 0.8203, 0.0264], ["O", "1a", 0.6396, 0.505, 0.3726], ["O", "1a", 0.821, 0.0292, 0.6279], ["O", "1a", 0.8988, 0.493, 0.0916], ["O", "1a", 0.9707, 0.1756, 0.3735]], "relaxed_in": "r²SCAN+U (U = 2.5 eV on Fe)", "starting_structure": "a calculated one from the Alexandria database"}, "ground_state": {"method": "r²SCAN+U", "program": "dft", "energy_above_hull_meV_per_atom": 26, "band_gap_eV": 2.63, "magnetic_order": "ferrimagnetic"}, "notes_on_the_results": {"notes": ["Both edges belong to the minority spin.", "The remaining notes are on the crystal's structure and ground state.", "The crystal's structure is within 0.1 Å of space group C2.", "The crystal's relaxation began in space group R32 with 20 atoms in the primitive cell, and didn't keep that symmetry."]}, "run_times": {"this_property": ["HSE06 single point with band energies (20 atoms, 48 k-points, bands at 4 k-points, spin-polarised): 3.2 min on 16 vCPUs (Intel Xeon)."]}}